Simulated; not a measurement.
{"formula": "Co5ZnAl2B2", "space_group": "P4/mbm", "property": "electric field gradients and quadrupole couplings", "method": {"name": "r²SCAN", "program": "dft", "known_error": "In our tests on 74 crystals, none a known magnet or with a U, 83 quadrupole couplings lay typically 10% from the measured ones, but small ones can be far off, and in four salts with nearly degenerate d orbitals Fe's Mössbauer splittings were mostly 1.6 to 3 times too large."}, "notes": ["The gradients are for atoms at rest. Vzz is the tensor's principal value of largest size. A coupling is the size of eQVzz/h, for the isotope's tabulated quadrupole moment Q (Stone, IAEA, INDC(NDS)-0833, 2021). A site's number counts its element's sites in the structure's order.", "The gradients are those of the magnetic state, whose order, uneven filling of the orbitals or slight distortion can give a site a gradient or an asymmetry that the structure's symmetry forbids. Where it makes a site's atoms differ, the largest is given. An NQR line leaves out the hyperfine field of that order, which would split it.", "The remaining notes are on the crystal's structure and ground state.", "r²SCAN puts the magnetic metals Cr, Fe and Co too low in energy beside many of their compounds, so one that has been made can seem unstable, most of all where that element is among its competing phases."], "caution": "Some of these results are doubtful; see the notes after them.", "structure": {"cell": {"a": 8.48, "c": 2.784}, "sites": [["Co", "2c", 0, 0.5, 0.5], ["Co", "8j", 0.0705, 0.2186, 0.5], ["Zn", "2a", 0, 0, 0], ["Al", "4g", 0.1763, 0.6763, 0], ["B", "4g", 0.375, 0.875, 0]], "relaxed_in": "r²SCAN", "starting_structure": "a calculated one from the Alexandria database"}, "values": {"sites": {"Co1": {"Vzz_1e21_V_per_m2": 4.88, "asymmetry": 0.44, "isotope": "59Co", "quadrupole_coupling_size_MHz": 49.5, "highest_NQR_line_MHz": 10.4}, "Co2": {"Vzz_1e21_V_per_m2": -1.03, "asymmetry": 0.02, "isotope": "59Co", "quadrupole_coupling_size_MHz": 10.5, "highest_NQR_line_MHz": 2.25}, "Zn": {"Vzz_1e21_V_per_m2": -0.86, "asymmetry": 0.0, "isotope": "67Zn", "quadrupole_coupling_size_MHz": 2.55, "highest_NQR_line_MHz": 0.765}, "Al": {"Vzz_1e21_V_per_m2": 0.61, "asymmetry": 0.72, "Vzz_axis": "at right angles to c", "isotope": "27Al", "quadrupole_coupling_size_MHz": 2.16, "highest_NQR_line_MHz": 0.597}, "B": {"Vzz_1e21_V_per_m2": 0.53, "asymmetry": 0.98, "isotope": "11B", "quadrupole_coupling_size_MHz": 0.517, "highest_NQR_line_MHz": 0.297}}}, "ground_state": {"method": "r²SCAN", "program": "dft", "energy_above_hull_meV_per_atom": 47, "magnetic_order": "antiferromagnetic", "kind_of_order_is_decided_in_this_method": false}, "notes_on_the_results": {"notes": ["By Löwdin's projections, Al's p orbital along the axis of Vzz holds 0.86 electrons, and the two across it 0.75 each on average. These counts move charge from anions to cations, so they compare only between sites with like neighbours, and to about 0.03 electron. In our tests an imbalance of under 0.2 electron followed the gradient poorly.", "At Co1, Co2, Zn and B, a coarser mesh of k-points may change the gradient by up to a quarter, or by 0.04 × 10²¹ V/m² where it is small.", "Where the asymmetry is near 1, Vzz's sign and axis say little.", "The remaining notes are on the crystal's structure and ground state.", "The magnetic order is undecided, since the lowest states are too close to rank with confidence. DFT often gives a metal weak moments that the real one lacks, so this one's may not be real."]}, "run_times": {"this_property": ["r²SCAN single point with electric field gradients, 2 runs (20 atoms, spin-polarised): 84 s (936 k-points) and 1.8 min (450 k-points) on 16 vCPUs.", "r²SCAN single point (20 atoms, 450 k-points, spin-polarised): 2.1 min on 16 vCPUs (Intel Xeon).", "Together these used 84 vCPU-minutes."]}}